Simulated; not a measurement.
{"formula": "PbCu2(SeO3)3", "space_group": "P-1", "property": "effective masses", "method": {"name": "r²SCAN without spin–orbit coupling or phonons, as the bare bands' conductivity masses, averaged over each edge's carriers at 300 K", "program": "The DFT code and BoltzTraP2 26.3.1"}, "notes": ["A carrier's mass is the harmonic mean over directions.", "The distance to the next band is the least at one k-point, among the states within 0.1 eV of the edge.", "Spin–orbit coupling on its heavy atoms can change the masses markedly.", "The moments are held in their order, which a real crystal may have lost at 300 K. Another order, even of nearly the same energy, can halve or double a heavy mass.", "Values are capped at 50 mₑ. A heavier mass is only rough, and the interpolation's noise can make it far too light.", "Coordinates of k are in the reciprocal axes of the conventional cell.", "The remaining notes are on the crystal's structure and ground state.", "r²SCAN can choose the wrong magnetic order, or give one to a crystal that really has none."], "caution": "Some of these results are doubtful; see the notes after them.", "structure": {"cell": {"a": 7.818, "b": 9.213, "c": 12.584, "alpha": 82.52, "beta": 73.04, "gamma": 89.8}, "sites": [["Pb", "2i", 0.0547, 0.1399, 0.3428], ["Pb", "2i", 0.1229, 0.6564, 0.3476], ["Cu", "2i", 0.1662, 0.24, 0.0137], ["Cu", "2i", 0.2244, 0.8319, 0.9619], ["Cu", "2i", 0.3779, 0.8311, 0.6969], ["Cu", "2i", 0.4427, 0.4396, 0.7032], ["Se", "2i", 0.0837, 0.5514, 0.8264], ["Se", "2i", 0.1268, 0.1071, 0.8037], ["Se", "2i", 0.3236, 0.3711, 0.4942], ["Se", "2i", 0.3629, 0.9048, 0.4462], ["Se", "2i", 0.4327, 0.8779, 0.1291], ["Se", "2i", 0.4471, 0.3697, 0.1291], ["O", "2i", 0.0151, 0.1673, 0.9297], ["O", "2i", 0.0386, 0.8962, 0.258], ["O", "2i", 0.0423, 0.6422, 0.9394], ["O", "2i", 0.1209, 0.3439, 0.4757], ["O", "2i", 0.132, 0.9224, 0.8399], ["O", "2i", 0.1519, 0.858, 0.4474], ["O", "2i", 0.1804, 0.6857, 0.7149], ["O", "2i", 0.249, 0.2794, 0.1405], ["O", "2i", 0.2595, 0.3808, 0.6351], ["O", "2i", 0.265, 0.4571, 0.8436], ["O", "2i", 0.3004, 0.9518, 0.5815], ["O", "2i", 0.3459, 0.1058, 0.9499], ["O", "2i", 0.3437, 0.752, 0.0688], ["O", "2i", 0.3671, 0.5558, 0.4394], ["O", "2i", 0.3825, 0.0737, 0.3671], ["O", "2i", 0.3865, 0.4322, 0.2547], ["O", "2i", 0.4259, 0.7769, 0.8393], ["O", "2i", 0.4366, 0.771, 0.2488]], "relaxed_in": "r²SCAN", "starting_structure": "a calculated one from the Materials Project"}, "values": {"electron_mass_mₑ": "over 50", "electron_masses_by_direction_mₑ": {"along a": 28, "at 17° from [01−1]": "over 50", "at 23° from b": "over 50"}, "electron_density_of_states_mass_mₑ": 13, "effective_density_of_conduction_states_at_300_K_per_cm3": 1.2e+21, "conduction_bottom_at": "zone-boundary point k = (0.5, −0.5, 0)", "distance_to_the_next_conduction_band_of_its_spin_eV": 0.17, "hole_mass_mₑ": 41, "hole_masses_by_direction_mₑ": {"at 19° from b": 24, "at 20° from a": 34, "normal to the ab plane": "over 50"}, "hole_density_of_states_mass_mₑ": 12, "effective_density_of_valence_states_at_300_K_per_cm3": 1e+21, "valence_top_at": "zone-boundary point k = (0.5, −0.5, 0)", "distance_to_the_next_valence_band_of_its_spin_eV": 0.05}, "ground_state": {"method": "r²SCAN", "program": "dft", "energy_above_hull_meV_per_atom": 0, "magnetic_order": "antiferromagnetic"}, "notes_on_the_results": {"notes": ["Electrons, whose edge lies at the zone-boundary point k = (0.5, −0.5, 0): 28.0 mₑ along a, 220 at 17° from [01−1] and 610 at 23° from b, with a harmonic mean of 72. Their density-of-states mass, with all bands and valleys, is 13.2 mₑ. At the edge's own wavevector, the next band of its spin lies 0.22 eV higher. Among the states within 0.1 eV of the edge, that vertical distance falls to about 0.17 eV.", "Holes, whose edge lies at the zone-boundary point k = (0.5, −0.5, 0): 24.4 mₑ at 19° from b, 33.9 at 20° from a and 450 normal to the ab plane, with a harmonic mean of 41.2. Their density-of-states mass, with all bands and valleys, is 12.0 mₑ. At the edge's own wavevector, the next band of its spin lies 0.13 eV lower. Among the states within 0.1 eV of the edge, that vertical distance falls to about 0.05 eV.", "HSE06 puts the valence top at Γ, so the holes' masses may differ from these.", "The gap of these bands, 1.35 eV, is well under HSE06's, 3.36, but HSE06 can overstate the gaps of such compounds, so either may be the nearer.", "The remaining notes are on the crystal's structure and ground state.", "Without a U, the gap in r²SCAN of a compound with moments on an open d shell can be several times too narrow."], "on_the_method": {"known_error": "We have no test on magnets or on bands as narrow as its electrons' and holes', whose masses depend strongly on the functional, and whose real carriers often hop as small polarons."}}, "run_times": {"this_property": ["r²SCAN single point with band energies, 7 runs (60 atoms, 48 k-points, spin-polarised): from 3.0 min (bands at 1 k-point) to 18 min (bands at 160 k-points) on 16 vCPUs (Intel Xeon), summing to 76 min.", "BoltzTraP2, band interpolation and Boltzmann transport (60 atoms, 26 bands, 37 irreducible k-points): 7 s on 4 vCPUs (AMD EPYC).", "Together these used 20 vCPU-hours."]}}